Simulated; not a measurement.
{"formula": "Ba2MgTe3", "space_group": "Pnma", "property": "effective masses", "method": {"name": "r²SCAN+rVV10 without spin–orbit coupling or phonons, as the bare bands' conductivity masses, averaged over each edge's carriers at 300 K", "program": "The DFT code and BoltzTraP2 26.3.1", "known_error": "In our tests against HSE06 with spin–orbit coupling, r²SCAN's mean masses were 8% off for the electrons of 12 semiconductors and 13% off for the holes of nine, which were mostly too light."}, "notes": ["A carrier's mass is the harmonic mean over directions.", "The distance to the next band is the least at one k-point, among the states within 0.1 eV of the edge.", "Spin–orbit coupling on its heavy atoms can change the masses markedly.", "The remaining notes are on the crystal's structure and ground state.", "The gap in r²SCAN+rVV10 is typically 20 to 30% too narrow, by our tests.", "With spin–orbit coupling a gap in r²SCAN+rVV10 is usually too narrow, so it needn't be nearer the real one than the gap without."], "caution": "The crystal's structure or ground state is in some doubt; see the notes after the results.", "structure": {"cell": {"a": 9.81, "b": 4.764, "c": 19.089}, "sites": [["Ba", "4c", 0.0759, 0.25, 0.2131], ["Ba", "4c", 0.2419, 0.25, 0.9588], ["Mg", "4c", 0.1282, 0.25, 0.6343], ["Te", "4c", 0.0085, 0.25, 0.4021], ["Te", "4c", 0.189, 0.25, 0.7762], ["Te", "4c", 0.3822, 0.25, 0.5721]], "relaxed_in": "r²SCAN+rVV10", "starting_structure": "a calculated one from the Alexandria database"}, "values": {"electron_mass_mₑ": 0.42, "electron_masses_by_direction_mₑ": {"along b": 0.29, "along a": 0.46, "along c": 0.67}, "electron_density_of_states_mass_mₑ": 0.44, "effective_density_of_conduction_states_at_300_K_per_cm3": 7.3e+18, "conduction_bottom_at": "Γ", "distance_to_the_next_conduction_band_eV": 0.13, "hole_mass_mₑ": 0.98, "hole_masses_by_direction_mₑ": {"along c": 0.66, "along a": 0.9, "along b": 2.2}, "hole_density_of_states_mass_mₑ": 1.1, "effective_density_of_valence_states_at_300_K_per_cm3": 3e+19, "valence_top_at": "Γ", "distance_to_the_next_valence_band_eV": 0.0}, "ground_state": {"method": "r²SCAN+rVV10", "program": "dft", "energy_above_hull_meV_per_atom": 0, "magnetic_order": "none"}, "notes_on_the_results": {"notes": ["The remaining notes are on the crystal's structure and ground state.", "The ground state's band edges weren't searched for again with spin–orbit coupling, so its gap with that may be too wide."]}, "run_times": {"this_property": ["r²SCAN+rVV10 single point with band energies, 6 runs (24 atoms, 12 k-points): from 19 s (bands at 22 k-points) to 2.1 min (bands at 320 k-points) on 16 vCPUs (AMD EPYC), summing to 7.9 min.", "BoltzTraP2, band interpolation and Boltzmann transport (24 atoms, 10 bands, 441 irreducible k-points): 7 s on 4 vCPUs (AMD EPYC).", "Together these used 2.1 vCPU-hours."]}}